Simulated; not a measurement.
{"formula": "La3MgP2N6", "space_group": "P-3m1", "property": "Bader charges", "method": {"name": "r²SCAN, with Bader's analysis of the density", "program": "our DFT code", "known_error": "In our tests on over 100 crystals, our DFT code's and VASP's mean charges of an element differed by 0.01 e in the median, and by about 0.3 e at most, in perchlorates, where our DFT code's match a calculation with all the electrons."}, "notes": ["Sites are numbered by element in the order of the structure's list, and are given only where an element's atoms differ by 0.05 e or more.", "A Bader charge is not an oxidation state: in a salt it's usually smaller, and in an alloy it also counts how the atoms share the space.", "Our own script averages the atoms' charges, and gives any maximum of the density on a bond between two like atoms of a non-metal or metalloid to those atoms.", "Electrons between the atoms, as in an electride, count as an atom's unless the density has a maximum there."], "structure": {"cell": {"a": 5.61, "c": 6.362}, "sites": [["La", "1a", 0, 0, 0], ["La", "2d", "1/3", "2/3", 0.3468], ["Mg", "1b", 0, 0, 0.5], ["P", "2d", "1/3", "2/3", 0.8037], ["N", "6i", 0.1765, 0.8235, 0.7053]], "relaxed_in": "r²SCAN", "starting_structure": "a calculated one from the Alexandria database"}, "values": {"mean_charges_e": {"La": 1.93, "Mg": 1.73, "P": 2.27, "N": -2.01}, "charges_of_unlike_sites_e": {"La1": 1.97, "La2": 1.91}, "mean_basin_volumes_Å3": {"La": 19.4, "Mg": 4.5, "P": 11.8, "N": 14.5}}, "ground_state": {"method": "r²SCAN", "program": "our DFT code", "energy_above_hull_meV_per_atom": 56, "magnetic_order": "none"}, "notes_on_the_results": {"notes": ["The remaining notes are on the crystal's structure and ground state.", "The ground state's Fermi level lies about 0.6 eV below a gap of about 1.2 eV, with 1 hole between them for every 12 atoms."]}, "run_times": {"this_property": ["Our DFT code, r²SCAN single point with Bader charges (12 atoms, 486 k-points): 20 s on 4 vCPUs (AMD EPYC)."]}}